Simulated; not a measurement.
{"formula": "Li4GeS4", "space_group": "Pnma", "property": "the band gap in LAK, TASK, mTASK or HLE17, semilocal stand-ins for a hybrid", "method": {"name": "a meta-GGA made for gaps, starting from the crystal as relaxed in r²SCAN", "program": "VASP 6.6.1", "settings": {"functional": "TASK"}, "run_in": "TASK", "in_general": "Each meta-GGA is self-consistent on the ground state's structure and magnetic order, without spin–orbit coupling. Against measured gaps, our mean signed errors for s–p semiconductors and for insulators over 4.5 eV were: TASK +0.1 and −0.5 eV, mTASK +0.4 and +0.5, LAK −0.2 and −2.4, HLE17 −0.3 and −1.7, and r²SCAN −0.6 and −2.5. All were low for oxides with empty d shells, and TASK averaged −0.7 in oxides and fluorides. VASP gives the levels, and our own scripts find the band edges. Any check in GPAW calls Libxc through a wrapper of our own for LAK and HLE17, and makes some of its PAW files afresh."}, "values": {"band_gap_in_TASK_in_eV": 3.73, "excess_of_the_least_direct_gap_over_the_band_gap_in_TASK_in_eV": 0.1}, "structure": {"cell": {"a": 14.056, "b": 7.744, "c": 6.172}, "sites": [["Li", "4a", 0, 0, 0], ["Li", "4c", 0.0874, 0.25, 0.3724], ["Li", "8d", 0.1778, 0.5012, 0.8135], ["Ge", "4c", 0.4112, 0.25, 0.851], ["S", "4c", 0.0621, 0.25, 0.7684], ["S", "4c", 0.414, 0.25, 0.2091], ["S", "8d", 0.1563, 0.5141, 0.2186]], "relaxed_in": "r²SCAN", "starting_structure": "a measured one from the Crystallography Open Database"}, "notes_on_the_results": {"notes": ["Band gap in TASK, by VASP, on the structure that r²SCAN gave: 3.73 eV, indirect, from Γ to a point near k = (0, 0, 0.33). The least direct gap is 3.83 eV, at Γ. Here k is in the reciprocal axes of the conventional cell.", "Band gap in r²SCAN itself, by our DFT code in the ground state: 2.97 eV, indirect, from Γ to a point near k = (0, 0, 0.33)."]}, "run_times": {"this_calculation": ["VASP, TASK ground state and band-edge search (36 atoms, 18 k-points): 18 min on 16 vCPUs (Intel Xeon)."]}}